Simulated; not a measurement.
{"formula": "Sc6NiCu5", "space_group": "Cmmm", "property": "optical response and colour of a metal", "method": {"name": "r²SCAN", "program": "dft", "known_error": "In our tests on 21 metals, its reflectance near 633 nm missed the measured one by 4 percentage points in the median, but by 19 to 28 in copper, TiN and AuAl₂, and in an earlier test by 38 in VN."}, "notes": ["The spectrum is that of independent particles, without local fields or spin–orbit coupling. The free electrons' damping isn't calculated, but taken as 0.1 eV. The transitions between bands are smeared by 0.1 eV, and their lifetimes, which would smooth peaks and dips, are left out.", "A reflectance is a flat surface's at normal incidence, and the colour is that of its mirror reflection in daylight. They and ε are means over polarisations. The film is free-standing and has that mean ε, and the sunlight is AM1.5G. The sphere is far smaller than the wavelength, and a value for a range is a mean over photon energy. The dip is the lowest clear local minimum from 390 to 750 nm, and its place is only rough.", "r²SCAN puts the filled d bands of Cu too high, so any transitions from them begin too low, in a true metal by some tenths of an eV.", "The lowest plasmon is taken as the first energy at which ε₁ rises through zero with an ε₂ under 2, or under 5 if that zero is sharp. The strongest peak of energy loss can lie far higher. Over 8 eV ε₁ often grazes zero, so the plasmon can be many eV wide, and another zero could have counted. Its energy hasn't been tested against measurement."], "values": {"unscreened_plasma_energy_of_free_electrons_eV": 4.71, "least_unscreened_plasma_energy_over_polarisations_eV": 4.41, "polarisation_of_plasmon_and_onset": "along c", "lowest_plasmon_eV": 13.11, "interband_onset_eV": null, "reflectance_percent": {"450 nm": 32, "550 nm": 36, "633 nm": 45, "650 nm": 48}, "permittivity_at_633_nm": {"ε1": -2.3, "ε2": 6.6}, "dip_in_reflectance": {"wavelength_nm": 480, "reflectance_percent": 29}, "interband_ε2": {"0.5 eV": 81, "0.75 eV": 27, "1 eV": 11, "1.25 eV": 6.2, "1.5 eV": 5.8, "2 eV": 6.4, "3 eV": 8.0, "5 eV": 7.0}, "plasmonic_quality_−ε1/ε2_at_633_nm": 0.35, "colour_CIELAB": {"L*": 67, "a*": 6, "b*": 8, "C*": 10}, "sunlight_absorbed_by_an_opaque_piece_percent": 39, "daylight_through_a_10_nm_film_percent": 52, "width_of_hyperbolic_range_eV": 0.0, "absorption_of_a_small_sphere_in_water_um2_per_um3": {"400 to 700 nm": 26, "700 to 1350 nm": 8.9}, "mean_interband_ε2_from_800_to_2500_nm": 20}, "structure": {"cell": {"a": 4.551, "b": 13.652, "c": 6.456}, "sites": [["Sc", "4k", 0, 0, 0.2458], ["Sc", "8n", 0, 0.3353, 0.2479], ["Ni", "2b", 0.5, 0, 0], ["Cu", "2c", 0.5, 0, 0.5], ["Cu", "4i", 0, 0.1665, 0], ["Cu", "4j", 0, 0.1667, 0.5]], "relaxed_in": "r²SCAN", "starting_structure": "a calculated one from the Alexandria database"}, "ground_state": {"method": "r²SCAN", "program": "dft", "energy_above_hull_meV_per_atom": 0, "magnetic_order": "none"}, "notes_on_the_results": {"notes": ["The free electrons' plasma energy is 4.71 eV (4.6 along a, 4.4 along b and 5.1 along c). The plasmon is given for light polarised along c, where the crystal conducts best. That polarisation's ε₁ first rises through zero at 2.27 eV, but with an ε₂ of 6.5 that is too damped to count as a plasmon. The lowest zero that is sharp, or has little loss, is the plasmon at 13.11 eV.", "Up to 8 eV, the mean ε₂ of the transitions between bands has local peaks of 11 at 4.0 eV and 10 at 5.4 eV. For light polarised along c, the ε₂ of the transitions between bands is already over 1 at 0.3 eV, the lowest energy that is looked at, so no onset is given. A clear window, in which it stays under 1 just above the plasmon, is looked for only where the plasmon lies under 5 eV.", "Between 0.5 and 5 eV, a small sphere of it in water absorbs with its most prominent peak at 4.81 eV, where its cross-section for each volume is 58 μm² per μm³ and ε is −0.09 + 6.8i for the polarisation that absorbs most. The sphere's plasmon needs ε₁ near −3.5 and a small ε₂.", "From 4.62 eV to 4.87 eV, ε₁ is negative for one polarisation and positive for another. But to count as hyperbolic it has to be larger in size than ε₂ in both, and no such range is 0.05 eV wide. Within that stretch it comes nearest at 4.79 eV, where ε is −0.36 + 7.2i along a, −0.20 + 6.9i along b and 0.35 + 7.4i along c."]}, "run_times": {"this_property": ["r²SCAN single point with independent-particle optics (12 atoms, 320 k-points, 80-point k-mesh for the optics, 186 bands, k·p interpolation between the k-points): 3.3 min on 4 vCPUs (Intel Xeon)."]}}